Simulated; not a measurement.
{"formula": "La4Rh2Ag", "space_group": "Cc", "property": "plasma frequency and Fermi velocity", "method": {"name": "r²SCAN", "program": "The DFT code and BoltzTraP2 26.3.1", "known_error": "In our tests on 28 metals, its plasma frequencies missed the measured ones by 13% in the median and were mostly too high, most of all in the magnets Fe and FeSn, at 1.7 and 2.6 times the measured."}, "notes": ["BoltzTraP2 interpolated the bands from 3315 irreducible k-points. The sums over the Fermi surface are at 300 K, without spin–orbit coupling. The plasma frequency is Drude's, unscreened. All electrons are taken to have one mean free path λ, which isn't calculated. Correlations that make electrons heavier are left out."], "structure": {"cell": {"a": 8.772, "b": 14.867, "c": 7.339, "beta": 126.68}, "sites": [["La", "4a", 0, 0.0201, 0], ["La", "4a", 0.0147, 0.4335, 0.3707], ["La", "4a", 0.079, 0.2237, 0.666], ["La", "4a", 0.2679, 0.2153, 0.3372], ["Rh", "4a", 0.3081, 0.0954, 0.033], ["Rh", "4a", 0.4049, 0.3394, 0.7225], ["Ag", "4a", 0.174, 0.3792, 0.0011]], "relaxed_in": "r²SCAN", "starting_structure": "a calculated one from the Alexandria database"}, "values": {"plasma_frequency_eV": 1.58, "rms_fermi_velocity_1e5_m_per_s": 1.77, "resistivity_times_mean_free_path_1e-16_ohm_m2": 38.4, "lowest_plasma_frequency_eV": 1.35, "highest_plasma_frequency_eV": 1.87, "resistivity_times_mean_free_path_along_best_axis_1e-16_ohm_m2": 29.7, "resistivity_times_mean_free_path_along_worst_axis_1e-16_ohm_m2": 45.7}, "ground_state": {"method": "r²SCAN", "program": "dft", "energy_above_hull_meV_per_atom": 27, "magnetic_order": "none"}, "notes_on_the_results": {"notes": ["The plasma frequency is 1.87 eV along c, 1.47 normal to the bc plane and 1.35 along b, with a root mean square of 1.58. On their own k-mesh, these sums have 0.84 states per eV and atom at the Fermi level.", "The resistivity times λ is 29.7 × 10⁻¹⁶ Ω m² at 6° from c, 44.6 at 6° from the normal to the bc plane and 45.7 along b, with a harmonic mean of 38.4."]}, "run_times": {"this_property": ["r²SCAN single point with band energies, 12 runs (14 atoms, 150 k-points): from 31 s (bands at 63 k-points) to 3.5 min (bands at 1,105 k-points) on 16 vCPUs (AMD EPYC), summing to 22 min.", "BoltzTraP2, band interpolation and Boltzmann transport, 4 runs (14 atoms, 8 bands): from 3 s (63 irreducible k-points) to 8 s (1,264 irreducible k-points) on 4 vCPUs (AMD EPYC), summing to 19 s.", "BoltzTraP2, band interpolation and Boltzmann transport (14 atoms, 8 bands, 3,315 irreducible k-points): 46 s on 32 vCPUs (AMD EPYC).", "Together these used 6.3 vCPU-hours."]}}